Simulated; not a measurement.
{"formula": "SrBiPuO6", "space_group": "P-31c", "property": "relaxed structure and formation energy", "method": {"name": "r²SCAN+U (U = 1 eV on Pu)", "program": "dft", "known_error": "On 18 oxides and halides of Np and Pu in our tests, each left out of the fit of its elements' energies, it missed measured formation enthalpies by 0.04 eV per atom on average, but, partly against estimated enthalpies, it put some halides 0.05 to 0.27 too low."}, "notes": ["A learned potential took the relaxation's first steps, and DFT finished it. No distortion of lower symmetry was looked for, except any that an order of spins or orbitals brings, so the crystal may be unstable against one.", "The values with spin–orbit coupling rest on a further run, with no atom moved and the spins started along c. All the others leave it out. Without spin–orbit coupling, the formation energy of a compound of Pb or Bi is probably too low.", "The hull is built from a list of measured and predicted phases of these elements, in the same method. Most of those were relaxed by a learned potential and then loosely by DFT, which in a few left the potential's cell as it was.", "The energies of the metals with a U, and of O₂, F₂ and Cl₂, each have a shift that is fitted to measured formation enthalpies.", "The density takes Pu's mass number as 244.", "The formation energy is relative to fcc Sr (ferromagnetic in r²SCAN, unlike the real metal; the moments lower that metal by about 8 meV per Sr atom), rhombohedral Bi, Pu's fitted energy and O₂'s fitted energy.", "Our list of phases has no other structure of this formula, so none was compared.", "The moments on plutonium are the spins alone, without the orbital moment, which opposes the spin and is usually as large or larger. The real moments on plutonium, and their order, may be quite different, or they may vanish.", "Plutonium has no stable isotope, so this crystal is radioactive.", "Its gap is called direct or indirect in the zone of the magnetic cell, which is twice as large as the crystal's primitive cell and folds its bands.", "The formation energy isn't corrected for spin–orbit coupling.", "In our tests on NpO₂ and PuO₂, the gap in r²SCAN+U was 0.9 to 1.4 eV too narrow (against the measured gaps in McCleskey et al., J. Appl. Phys. 113, 013515, 2013).", "With spin–orbit coupling a gap in r²SCAN+U is usually too narrow, so it needn't be nearer the real one than the gap without.", "r²SCAN+U can choose the wrong magnetic order, or give one to a crystal that really has none."], "caution": "Some of these results are doubtful; see the notes after them.", "values": {"formation_energy_eV_per_atom": -2.277, "energy_above_hull_meV_per_atom": 130, "band_gap_eV": 2.06, "gap_is_direct": true, "least_direct_gap_eV": 2.06, "density_g_per_cm3": 7.1, "volume_Å3_per_atom": 16.54, "magnetic_order": "antiferromagnetic", "kind_of_order_is_decided_in_this_method": true, "net_moment_μB_per_formula_unit": 0.0, "band_gap_with_spin_orbit_eV": 1.75, "dimensions_of_bonding": 3, "is_polar": false, "nearest_neighbours_Å": {"Pu–O": 2.01, "Bi–O": 2.34, "Sr–O": 2.56}, "neighbours": {"Sr": "6 O at 2.56 Å [SrO₆ octahedron]", "Bi": "6 O at 2.34 Å [BiO₆ octahedron, angles 71 to 100°]", "Pu": "6 O at 2.01 Å [PuO₆ octahedron, angles 85 to 93°]", "O": "1 Pu at 2.01 Å, 1 Bi at 2.34 Å and 1 Sr at 2.56 Å"}, "shortest_distances_of_other_pairs_Å": {"Bi–Pu": 3.39}, "lowest_mixture_of_other_formulas": [{"formula": "Sr2Bi2O7", "space_group": "Imma", "share_of_atoms": 0.611, "formation_energy_eV_per_atom": -1.969, "structure_is_by_analogy": true}, {"formula": "PuO2", "space_group": "Fm-3m", "share_of_atoms": 0.333, "formation_energy_eV_per_atom": -3.613, "structure_is_from": "the Materials Project"}, {"formula": "O2", "share_of_atoms": 0.056}], "energy_above_that_mixture_meV_per_atom": 130}, "structure": {"cell": {"a": 5.867, "c": 9.987}, "sites": [["Sr", "2b", 0, 0, 0], ["Bi", "2c", "1/3", "2/3", 0.25], ["Pu", "2d", "2/3", "1/3", 0.25], ["O", "12i", 0.0419, 0.3844, 0.64]], "relaxed_in": "r²SCAN+U (U = 1 eV on Pu)", "before_relaxation": {"source": "a calculated one from the Alexandria database", "space_group": "P-31c", "cell": {"a": 5.893, "c": 10.232}, "sites": [["Sr", "2b", 0, 0, 0], ["Bi", "2c", "1/3", "2/3", 0.25], ["Pu", "2d", "2/3", "1/3", 0.25], ["O", "12i", 0.0417, 0.3836, 0.6411]]}}, "notes_on_the_results": {"notes": ["The lowest orders that were compared lie within 1 meV per magnetic atom of each other, so in this method the crystal would order only below about 10 K, if at all, unless other pairs of spins couple more strongly.", "Through its 6 O, Sr shares corners with 6 Bi and 6 Pu. Through its 6 O, Bi shares edges with 3 Pu, and corners with 6 Sr. Through its 6 O, Pu shares edges with 3 Bi, and corners with 6 Sr.", "Occupations of the f shells' natural orbitals, out of 1 for each spin, with U = 1 eV on Pu: Pu, majority 0.99, 0.52 × 2, 0.49, 0.25, 0.22 × 2 and minority 0.35 × 3, 0.21, 0.19 × 2, 0.01. These 5f orbitals are found without spin–orbit coupling, which would mix them, so the real states are combinations of them.", "The electrons with a U may settle in several states, and this is the lowest that a search found in this cell.", "Its band edges weren't searched for again with spin–orbit coupling, so its gap with that may be too wide."]}, "run_times": {"relaxation_and_ground_state": ["The learned potential PET-OMat, first guess at the structure, which DFT may not use (18 atoms): 10 s on 4 vCPUs (AMD EPYC).", "r²SCAN+U single point, 8 runs: from 14 s (18 atoms, 48 k-points, light settings) to 2.0 min (36 atoms, 8 k-points, spin-polarised, light settings) on 4 vCPUs (Intel Xeon), summing to 7.8 min.", "r²SCAN+U single point, 8 runs (spin-polarised): from 20 s (18 atoms, 196 k-points) to 3.9 min (36 atoms, 96 k-points) on 16 vCPUs, summing to 8.2 min.", "r²SCAN+U search for the lowest filling of the orbitals, 2 runs (spin-polarised, light settings): 67 s (36 atoms, 4 k-points) and 3.1 min (18 atoms, 12 k-points) on 4 vCPUs (Intel Xeon).", "r²SCAN+U relaxation (18 atoms, 48 k-points, spin-polarised, 5 steps): 42 s on 16 vCPUs (Intel Xeon).", "r²SCAN+U single point with band energies, 4 runs (36 atoms, spin-polarised): from 38 s (12 k-points, bands at 14 k-points) to 4.8 min (96 k-points, bands at 20 k-points) on 16 vCPUs, summing to 13 min.", "r²SCAN+U+SOC single point with band energies (36 atoms, 12 k-points, bands at 14 k-points): 12 min on 16 vCPUs (Intel Xeon).", "Together these used 9.7 vCPU-hours."]}}